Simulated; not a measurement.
{"formula": "Ca2CuO3", "space_group": "Immm", "property": "relaxed structure and ground state", "method": {"name": "optB88-vdW", "program": "VASP 6.6.1", "in_general": "The crystal is relaxed with density functional theory in VASP, a plane-wave PAW code, using optB88-vdW, a nonlocal van der Waals functional, with spin. DFT starts from a learned potential's guess (PET-MAD or PET-OMat) where that lies near the starting structure, and from the starting structure too where the guess goes far. A few collinear magnetic orders are tried wherever a moment survives, and the relaxation keeps the starting symmetry unless such an order lowers it. All this is at 0 K, for perfectly ordered crystals, without zero-point energy, spin–orbit coupling or a Hubbard U. VASP gives the energies, forces and stresses, and our own optimiser moves the atoms and the cell, with the stress corrected for the finite cutoff."}, "structure": {"cell": {"a": 3.247, "b": 3.808, "c": 12.156}, "sites": [["Ca", "4i", 0, 0, 0.3506], ["Cu", "2a", 0, 0, 0], ["O", "2d", 0.5, 0, 0.5], ["O", "4i", 0, 0, 0.1612]], "relaxed_in": "optB88-vdW", "starting_structure": "a measured one from the Crystallography Open Database", "before_relaxation": {"space_group": "Immm", "cell": {"a": 3.259, "b": 3.779, "c": 12.239}, "sites": [["Ca", "4i", 0, 0, 0.35], ["Cu", "2a", 0, 0, 0], ["O", "2d", 0.5, 0, 0.5], ["O", "4i", 0, 0, 0.16]]}}, "values": {"volume_Å3_per_atom": 12.52, "density_g_per_cm3": 4.24, "formation_energy_eV_per_atom": -2.473, "band_gap_eV": 0.25, "least_direct_gap_eV": 0.45, "magnetic_order": "antiferromagnetic", "net_spin_moment_μB_per_formula_unit": 0.0, "largest_atomic_spin_moment_μB": 0.26}, "measured": ["Measured at an unlisted temperature: a = 3.259 Å, b = 3.779 Å and c = 12.239 Å (Teske and Müller-Buschbaum, Zeitschrift für anorganische und allgemeine Chemie, 1971; COD 2002257). The relaxed volume is 0.3% smaller. In the measured cell, the relaxed fractional coordinates put every atom within 0.02 Å of its measured place."], "notes_on_the_results": {"notes": ["Relaxed Ca₂CuO₃: space group Immm, 6 atoms in the primitive cell, 12.52 Å³ per atom, 4.24 g/cm³", "Neighbours: Ca has 7 O (1 at 2.30, 2 at 2.44 and 4 at 2.51 Å). Cu has 4 O (2 at 1.90 and 2 at 1.96 Å) [CuO₄ square]. O1 has 2 Cu at 1.90 Å (180° apart) and 4 Ca at 2.44 Å. O2 has 1 Cu at 1.96 Å and 5 Ca (1 at 2.30 and 4 at 2.51 Å). The shortest Ca–Cu distance is 3.09 Å, Ca–Ca 3.25 Å and Cu–Cu 3.25 Å.", "Formation energy: −2.473 eV per atom, from fcc Ca (space group Fm-3m), fcc Cu (space group Fm-3m) and O₂ molecules.", "Magnetism: antiferromagnetic, with no net moment. Spins are opposed in all of the Cu–Cu pairs at 3.25 Å and in all at 3.81 Å. The spins form alternating (110) layers, 2.5 Å apart. The pairs that O bridges at over 140° are Cu–O–Cu at 3.81 Å (180°), all opposed. The moments within atomic spheres, whose radii are about 0.4 of each atom's shortest bond and so grow with it, are Cu ±0.26, O2 ±0.05 μB.", "This is the lowest state found from seven collinear starts. On the structure relaxed from parallel spins, rougher runs with fewer k-points give the states these energies in meV per Cu, by the share of Cu–Cu pairs that are opposed: this order (all at 3.25 Å and all at 3.81 Å), −20; none at 3.25 Å and all at 3.81 Å, −12.3; half at 3.25 Å and all at 3.81 Å, −3.0; no moments, 0. With each relaxed and with the full k-points, this state lies 12.5 meV per Cu below the state without moments.", "Band gap (optB88-vdW): 0.25 eV, indirect. The least direct gap is 0.45 eV. That is in the zone of the magnetic cell, which is twice as large as the crystal's primitive cell and folds its bands."]}, "run_times": {"this_calculation": ["VASP, optB88-vdW single point, 11 runs: from 17 s (6 atoms, 240 k-points, light settings) to 6.2 min (12 atoms, 288 k-points, spin-polarised) on 16 vCPUs, summing to 16 min.", "VASP, optB88-vdW single point (24 atoms, 60 k-points, spin-polarised, light settings): 3.4 min on 32 vCPUs (AMD EPYC).", "The learned potential PET-OMat, finite-difference Hessian to precondition DFT's relaxation, 2 runs: 8 s (6 atoms) and 14 s (12 atoms) on 4 vCPUs (AMD EPYC).", "VASP, optB88-vdW relaxation, 2 runs (3 steps): 95 s (6 atoms, 243 k-points) and 11 min (12 atoms, 288 k-points, spin-polarised) on 16 vCPUs (AMD EPYC).", "VASP, optB88-vdW single point with band energies (12 atoms, 288 k-points, bands at 390 k-points, spin-polarised): 9.1 min on 16 vCPUs (AMD EPYC).", "Together these used 12 vCPU-hours."]}}